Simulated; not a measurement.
{"formula": "TiP2O7", "space_group": "P2_1", "property": "relaxed structure and formation energy", "method": {"name": "r²SCAN", "program": "dft", "known_error": "On oxides and halides in our tests, it missed measured formation enthalpies by 0.07 eV per atom and volumes by 1% on average. Its competing phases and elements may have used any of our builds. Put on one zero, their energies agreed within 0.13 meV per atom in nine of ten, but about one magnetic run in fifty ended in another state."}, "notes": ["A learned potential took the relaxation's first steps, and DFT finished it. No distortion of lower symmetry was looked for, except any that an order of spins or orbitals brings, so the crystal may be unstable against one.", "The hull is built from a list of measured and predicted phases of these elements, in the same method. Most of those were relaxed by a learned potential and then loosely by DFT, which in a few left the potential's cell as it was.", "In our tests the cohesive energies of 22 transition metals missed by 0.4 eV per atom on average, and a compound carries its elements' errors in proportion.", "A label such as P1 counts that element's sites, in the structure's order.", "The formation energy is relative to ω-Ti (lower in r²SCAN than its usual form), black P (measured enthalpies usually start from red P or else from white P, which lies higher) and O₂ molecules.", "The relaxed crystal is itself among the listed phases, one from the Materials Project.", "In a wide-gap oxide of Ti, V, Nb, Ta, Mo or W, the gap in r²SCAN is typically 0 to 15% below the measured edge of absorption, by our tests."], "caution": "Some of these results are doubtful; see the notes after them.", "values": {"formation_energy_eV_per_atom": -2.681, "energy_above_hull_meV_per_atom": 10, "cohesive_energy_eV_per_atom": 5.81, "band_gap_eV": 3.33, "gap_is_direct": false, "least_direct_gap_eV": 3.42, "density_g_per_cm3": 2.81, "volume_Å3_per_atom": 13.1, "magnetic_order": "none", "dimensions_of_bonding": 3, "is_polar": true, "nearest_neighbours_Å": {"P–O": 1.51, "Ti–O": 1.91}, "neighbours": {"Ti": "6 O at 1.91 to 1.97 Å [TiO₆ octahedron, angles 85 to 94°]", "P1 and P2": "4 O at 1.51 to 1.60 Å", "O1, O2, O3, O4, O6 and O7": "1 P at 1.51 to 1.52 Å and 1 Ti at 1.91 to 1.97 Å (P–O–Ti 135 to 158°)", "O5": "2 P at 1.60 Å (127° apart)"}, "lowest_mixture_of_other_formulas": [{"formula": "TiP4O12", "space_group": "Pbcn", "share_of_atoms": 0.567, "formation_energy_eV_per_atom": -2.438, "structure_is_from": "the Materials Project"}, {"formula": "Ti2O(PO4)2", "space_group": "C2/m", "share_of_atoms": 0.433, "formation_energy_eV_per_atom": -2.845, "structure_is_by_analogy": true}], "energy_above_that_mixture_meV_per_atom": -67}, "measured": ["Measured on TiP2O7 (cubic, Pa-3): density 3.106 g/cm³ (x-ray data)."], "structure": {"cell": {"a": 4.854, "b": 8.003, "c": 7.004, "beta": 105.71}, "sites": [["Ti", "2a", 0.2134, 0, 0.2304], ["P", "2a", 0.2412, 0.7401, 0.6129], ["P", "2a", 0.3899, 0.3157, 0.0039], ["O", "2a", 0.0219, 0.1849, 0.3277], ["O", "2a", 0.1495, 0.442, 0.9517], ["O", "2a", 0.1611, 0.847, 0.4276], ["O", "2a", 0.2815, 0.1399, 0.02], ["O", "2a", 0.4205, 0.8648, 0.779], ["O", "2a", 0.4191, 0.8238, 0.1353], ["O", "2a", 0.4335, 0.5932, 0.5983]], "relaxed_in": "r²SCAN", "before_relaxation": {"source": "a calculated one from the Materials Project", "space_group": "P2_1", "cell": {"a": 4.846, "b": 7.996, "c": 6.988, "beta": 106.01}, "sites": [["Ti", "2a", 0.2137, 0, 0.2298], ["P", "2a", 0.2378, 0.7388, 0.6104], ["P", "2a", 0.3904, 0.3166, 0.0054], ["O", "2a", 0.0254, 0.1842, 0.3307], ["O", "2a", 0.1514, 0.4438, 0.9548], ["O", "2a", 0.1578, 0.8449, 0.4246], ["O", "2a", 0.2804, 0.1413, 0.0197], ["O", "2a", 0.4174, 0.8635, 0.777], ["O", "2a", 0.4201, 0.8245, 0.1341], ["O", "2a", 0.43, 0.5918, 0.5973]]}}, "notes_on_the_results": {"notes": ["Through its 6 O, Ti shares corners with 6 P. Through its 4 O, each P shares corners with 3 Ti and 1 P (P–O–P 127°).", "The crystal lies 10 meV per atom above another structure of this formula, one built by analogy with a form of TiAs₂O₇, in space group P2_1/c. That structure has a formation energy of −2.691 eV per atom and 12.9 Å³ per atom, and is listed with 40 atoms in its primitive cell. On its own mesh of k-points, that structure's gap is 3.3 eV in r²SCAN.", "No moments survive from a start with parallel spins.", "The band gap is indirect, from a point near k = (0.04, 0, 0.37) to the zone-boundary point k = (0.5, 0, −0.5). The least direct gap lies at the zone-boundary point k = (0, 0, 0.5). Here k is in the reciprocal axes of the conventional cell."]}, "run_times": {"relaxation_and_ground_state": ["The learned potential PET-MAD, first guess at the structure, which DFT may not use (20 atoms): 14 s on 4 vCPUs (AMD EPYC).", "r²SCAN single point (20 atoms, 45 k-points, spin-polarised): 29 s on 4 vCPUs (AMD EPYC).", "r²SCAN single point (20 atoms, 144 k-points): 12 s on 16 vCPUs (AMD EPYC).", "r²SCAN relaxation (20 atoms, 45 k-points, 6 steps): 13 s on 16 vCPUs (AMD EPYC).", "r²SCAN single point with band energies, 2 runs (20 atoms, 45 k-points): 12 s (bands at 38 k-points) and 18 s (bands at 104 k-points) on 16 vCPUs (AMD EPYC).", "Together these used 18 vCPU-minutes."]}}